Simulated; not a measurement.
{"formula": "Zn2Sn3O8", "space_group": "C2/m", "property": "spin–orbit splittings at the band edges", "method": {"name": "r²SCAN with spin–orbit coupling", "program": "dft", "known_error": "In our tests on 11 semiconductors with no atom heavier than tellurium, r²SCAN's split-off energies were typically 5% under the measured ones (in Carrier and Wei, arXiv:cond-mat/0403409), while its gaps are usually too narrow, and its spin splittings have had only one test against measurement (Sakano et al., arXiv:1205.3005)."}, "notes": ["The bands, and so the gap, were made self-consistent with spin–orbit coupling, with no atom moved.", "The crystal has an inversion, which with time reversal keeps every level twofold, so no band's spins are split.", "The remaining notes are on the crystal's structure and ground state.", "The gap of an oxide of Zn, Cd, In or tetravalent Sn in r²SCAN is often half the real one."], "structure": {"cell": {"a": 9.862, "b": 6.132, "c": 5.394, "beta": 99.88}, "sites": [["Zn", "4i", 0.3022, 0, 0.9284], ["Sn", "2a", 0, 0, 0], ["Sn", "4h", 0, 0.2563, 0.5], ["O", "4i", 0.1047, 0, 0.3614], ["O", "4i", 0.393, 0, 0.6316], ["O", "8j", 0.124, 0.2289, 0.8607]], "relaxed_in": "r²SCAN", "starting_structure": "a calculated one from the Alexandria database"}, "values": {"r²SCAN_gap_without_the_coupling_eV": 2.11, "r²SCAN_gap_with_the_coupling_eV": 2.12, "valence_top_at": "Γ", "conduction_bottom_at": "Γ", "valence_spin_splitting_meV": 0, "valence_spin_splitting_coefficient_α_eV_Å": 0, "conduction_spin_splitting_meV": 0, "conduction_spin_splitting_coefficient_α_eV_Å": 0}, "ground_state": {"method": "r²SCAN", "program": "dft", "energy_above_hull_meV_per_atom": 107, "magnetic_order": "none"}, "notes_on_the_results": {"notes": ["Without the coupling, neither edge is a threefold level that lies clear of the other bands, so no split-off energy is given.", "The remaining notes are on the crystal's structure and ground state.", "Another structure of this formula, one from the Materials Project in space group P6_3mc, lies 23 meV per atom below the crystal."]}, "run_times": {"this_property": ["r²SCAN+SOC single point with band energies (13 atoms, 72 k-points, with a search for the band edges over many further k-points): 13 s on 16 vCPUs (AMD EPYC)."]}}